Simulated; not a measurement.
{"formula": "NbAuZn2", "space_group": "P4/mmm", "property": "orbital make-up of the electronic states", "method": {"name": "r²SCAN, with Löwdin's projections of the states", "program": "our DFT code", "known_error": "In our tests on 61 crystals, our DFT code and VASP agreed within 0.05 eV on a centre and 1 point on a share nine times in ten, but another choice of orbitals often changes a share by 10 to 60% of itself, and typically moves a centre by 0.1 eV, or by 0.3 for an early metal's d and 0.7 for a metal's p."}, "notes": ["Our DFT code projects the states on free atoms' orbitals, made orthogonal by Löwdin's method, and our own script averages over energy, so counts and shares are approximate.", "A shell's centre is the mean energy of the middle 80% of its filled states, over all its element's atoms, and its marks are the means around their 10% and 90% points. Its count includes its share of the bonds, so a formally empty shell has one too.", "In our tests against measurement (in arXiv:1505.05245 and arXiv:2007.11150), r²SCAN put the d states of Zn and Cd 1.6 to 3.2 eV too high.", "Energies are from the Fermi level, and states are counted down to −12 eV, or −17 for Nb 4d and Zn 3d. A shell may have gaps between its marks, so its centre is a mean and needn't be a level. Weight in a distant band can pull a mark far out, and the centre too.", "Densities of states are of both spins, and are converged to about 5%, except beside narrow peaks and in dips. Those at the Fermi level are averaged over about 0.1 eV, so beside a steep edge they take in its tail.", "The rest of the states lies in shells that aren't named, such as most elements' outer s, or in no orbital, as between the atoms. Most metals' empty p shells aren't projected on, so their neighbours' counts and shares take in part of that weight.", "These states are calculated without spin–orbit coupling, which would split Au 5d."], "values": {"filled_shells": {"Nb 4d": {"electrons_per_atom": 4.8, "centre_eV": -2.02, "lower_mark_eV": -5.0, "upper_mark_eV": -0.5}, "Au 5d": {"electrons_per_atom": 9.8, "centre_eV": -5.07, "lower_mark_eV": -7.3, "upper_mark_eV": -3.4}, "Zn 3d": {"electrons_per_atom": 10.0, "centre_eV": -7.57, "lower_mark_eV": -8.0, "upper_mark_eV": -6.8}}, "states_at_the_fermi_level_per_eV_per_atom": 0.33, "mean_states_per_eV_per_atom_in_ranges_from_the_fermi_level": {"−1.5 to 0 eV": 0.53, "−0.3 to 0 eV": 0.33, "0 to 0.3 eV": 0.39, "0 to 1.5 eV": 0.34}, "shares_at_the_fermi_level_percent": {"Nb 4d": 55, "Au 5d": 5, "Zn 3d": 2, "the rest": 39}, "states_at_the_fermi_level_per_eV_per_atom_of_its_element": {"Nb 4d": 0.73, "Au 5d": 0.065, "Zn 3d": 0.011}}, "structure": {"cell": {"a": 2.889, "c": 7.559}, "sites": [["Nb", "1a", 0, 0, 0], ["Au", "1b", 0, 0, 0.5], ["Zn", "2h", 0.5, 0.5, 0.2583]], "relaxed_in": "r²SCAN", "starting_structure": "a calculated one from the Alexandria database"}, "ground_state": {"method": "r²SCAN", "program": "our DFT code", "energy_above_hull_meV_per_atom": 58, "magnetic_order": "none"}, "notes_on_the_results": {"notes": ["Within 1.5 eV of the Fermi level the density of states, per eV and atom and averaged over about 0.1 eV, is highest (0.79) at −1.05 eV. It stays above half of that from −2.03 to −0.33 eV, which reaches beyond those 1.5 eV. Within 1.5 eV of the Fermi level it is lowest (0.26) at +0.90 eV."]}, "run_times": {"this_property": ["Our DFT code, r²SCAN single point with density of states (4 atoms, 720 k-points, 4,761-point k-mesh for the density of states): 36 s on 4 vCPUs (Intel Xeon)."]}}